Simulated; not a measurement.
{"formula": "BaMoO4", "space_group": "I4_1/a", "property": "the electronic and static permittivities, Born charges and optical vibrations at Γ", "method": {"name": "the dielectric response, starting from the crystal as relaxed in BLYP", "program": "our DFT code", "run_in": "BLYP", "as_run": ["Our DFT code calculated the response to a field and the vibrations at Γ by perturbation theory in BLYP, for the relaxed crystal."], "by_quantity": ["birefringence: BLYP, of the electrons alone, at long wavelengths; in size", "refractive index: BLYP, of the electrons alone, at long wavelengths"], "in_general": "Perturbation theory gives the electronic permittivity and, except in most magnets, the Born charges. Where it can't take the ground state's functional, another stands in. Harmonic vibrations give the ions' part. Against measurements, r²SCAN's electronic permittivity was typically 5% off (HSE06's 2%), at worst 31% high or 66% low, and the top frequency 3%. Across 120 crystals, r²SCAN's static permittivity was typically 4% off below 20, and 21% above. Our DFT code gives the electrons' response and force constants. A repeat uses VASP. Our own scripts take slopes where runs give only forces or Berry phases, impose symmetry and sum rules, find the modes, and apply Gonze and Lee's formulas."}, "notes": ["Our DFT code calculated the response to a field and the vibrations at Γ by perturbation theory in BLYP, for the relaxed crystal."], "values": {"electronic_permittivity": 3.37, "static_permittivity": 10.6, "refractive_index": 1.835, "birefringence": 0.013, "lowest_optical_vibration_at_Γ_in_cm⁻¹": 77, "highest_vibration_at_Γ_without_the_longitudinal_shift_in_cm⁻¹": 857, "highest_vibration_at_Γ_with_the_longitudinal_shift_in_cm⁻¹": 863}, "structure": {"origin_choice": 2, "cell": {"a": 5.729, "c": 13.123}, "sites": [["Ba", "4a", 0, 0.25, 0.125], ["Mo", "4b", 0, 0.25, 0.625], ["O", "16f", 0.1157, 0.0166, 0.7009]], "relaxed_in": "BLYP", "starting_structure": "a measured one from the Crystallography Open Database"}, "notes_on_the_results": {"notes": ["Electronic permittivity ε∞, with the ions held: 3.38 in the plane of a and b and 3.33 along c, with a mean of 3.37. Well below the gap and above the vibrations, the mean gives a refractive index of 1.835, and the birefringence is 0.013, with the lower index for a field along c.", "Born charges in e, as means over directions: Ba +3.04, Mo +3.75, O −1.70 (principal values −3.20, −1.08 and −0.82).", "Static permittivity, with the ions free and the cell held: 11.2 in the plane of a and b and 9.41 along c, with a mean of 10.6. Of the 7.23 that the ions add to the mean, 3.78 comes from the vibration at 97 cm⁻¹ (kinetic energy 42% Ba, 41% O and 17% Mo), 1.59 from that at 103 cm⁻¹ (54% Ba, 30% Mo and 16% O) and 0.71 from that at 124 cm⁻¹ (79% O and 12% Ba). The polar vibrations' mean frequency, weighted by what each adds and taken over inverse squares, is 109 cm⁻¹.", "Optical vibrations at Γ, without the longitudinal shift, run from 77 to 857 cm⁻¹, and number 33. The lowest one's kinetic energy is 82% Ba, and the highest one's 100% O. With the field that a long polar wave brings, the highest frequency in any direction is 863 cm⁻¹, and that vibration's kinetic energy is 79% O and 21% Mo."]}, "run_times": {"this_calculation": ["Our DFT code, BLYP DFPT Γ-point phonons, permittivity and Born charges with their ground state (12 atoms, 4×4×4 k-mesh): 51 s on 16 vCPUs (Intel Xeon)."]}}